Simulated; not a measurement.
{"step": "Ni(CH2CHCH2)(Cp)* → Ni(CH2CHCH2)* + (Cp)*", "covered_by": "CH2CHCH2*, 6 in the cell, or 5.2 a nm²", "abbreviations": {"Cp": "cyclopentadienyl, C5H5"}, "face": "NiSi₂(111)", "about": "Part of a network of reactions for the thermal atomic layer deposition of NiSi2 on itself. The slab was cut from the crystal at rev-vdW-DF2's lattice (a = 5.437 Å), and is 10.9 Å thick, with its lowest 50% of atoms held and Si outermost. In rev-vdW-DF2 it had the lowest surface energy of 18 endings of 9 low-index faces that aren't polar, each in its smallest cell, at chemical potentials midway between those of the film's equilibria with its two neighbouring solids. In rev-vdW-DF2's tests of this slab with Cl, CO and an adatom, a finer k-mesh than the energies' moved an energy of adsorption by up to 0.02 eV (2.5%), a wider cell (where the site was the same) by 0.009 eV (1.1%), and more held layers by 0.01 eV (1.2%), where the percentages are of those energies' mean size.", "method": "Plane-wave PAW DFT in our DFT code. rev-vdW-DF2 made the structures and vibrations, from starts that learned potentials proposed, and r²SCAN+rVV10, optB88-vdW and RPBE are single points on those structures. optB88-vdW is close kin to rev-vdW-DF2, so their agreement shows little. RPBE has no dispersion, so it binds large fragments too weakly, to the slab and to each other. A star marks what is adsorbed. Energies are electronic, with no zero-point energy unless they say so. PET-MAD ran with D3 dispersion. The slab is Ni36Si72, with its lowest 54 atoms held, in a cell of 1.15 nm² by 32.5 Å, with a dipole correction. Its k-mesh is 2×2 shifted for structures and 3×3 shifted for energies, which are extrapolated from a Gaussian smearing of 0.2 eV. Each energy had a search for lower electronic states. rev-vdW-DF2's also tested for a magnet, and the other methods have spin only where it found one. In a bond or a structure the slab's atoms are marked (s) and the layer's (l), and z is from the slab's highest atom under the layer alone. Atoms count as bonded within 1.22 times the sum of their covalent radii plus 0.1 Å, and hollows of different stacking aren't told apart. Wavenumbers are with the slab held still, so by the reduced mass the stretch of a bond to one of its atoms is too low, by up to about half where that atom is much the lighter. The layer is held still too, so the stretch of a heavy atom's bond to one of its light atoms can be several times too low. The layer's copies are spectators, and whatever the equation names is added to them. Every structure has that same count, which stay whole on the slab but are arranged anew, and its energy is taken against the layer alone, as its own search arranged it, which needn't be the lowest way. What is added can squeeze the spectators into the rest of a small cell, which can cost more than on a wide face at this coverage. Only a metal atom that is added, bare or in a complex, may bond to spectators, and not if one of its ligands is their like. Any other bond to one counts as another species, and so as another step. Whether such a layer would form, or last at a process's temperature, isn't tested here. Each reactant and product is at its lowest found, in a cell of its own with the whole layer. But Ni(CH2CHCH2)(Cp)* was sought by landing the free molecule, so a lower form may lie behind a barrier. A path may pass through such a form, and the values still count from the given one.", "the_layer_alone_in_rev-vdW-DF2": {"copies_by_their_bonds": {"C to 1 Si": 4, "C to 1 Si (×3)": 2}, "it_rebuilds_the_face": "It moves atoms of the slab by up to about 0.9 Å."}, "search": "The learned potential PET-MAD began 64 scans, tried tops in 192 further arrangements of the spectators, and refined the lowest. DFT tried 1 of its lowest paths, and a lower one may exist. Moves between sites, of the spectators too, are taken to be faster than the step.", "known_errors": ["Against 15 barriers of small molecules on Ru, Rh, Ir and NiAl, derived from measurements (three are those of functionals that match molecular beams, one of them RPBE), the mean absolute error was 0.41 eV (46% of the mean size) in rev-vdW-DF2, 0.50 (55%) in r²SCAN+rVV10, 0.35 (39%) in optB88-vdW and 0.16 (18%) in RPBE. On average rev-vdW-DF2 put the 7 from the gas 0.56 eV (77%) too low, the 5 splittings on the surface 0.29 eV (31%) too low and the 3 recombinations 0.28 eV (22%) too high. In rev-vdW-DF2, 29 differences between them of over 0.2 eV (0.87 on average) were 58% off, and 86% had the right sign. So rev-vdW-DF2 missed our pass mark (0.2 eV and 25%, with differences under 50% off and 85% right in sign). RPBE met it. Trends between faces are barely tested. No measured case had a halogen, a precursor or a large ligand, or was on Mo or a silicide.", "In all 26 whole reactions that were checked against tabulated enthalpies (of metal halides, carbonyls and RuO₄), all four methods put the way from the gaseous precursor to the film too far uphill, by a mean 1.6 to 1.9 eV a molecule (47% to 57% of the mean size). Their spread doesn't show this error, and how it's shared among the steps is unknown.", "That check is of clean faces. Among spectators only two values were checked, water's binding among O on Ru and CO's barrier to burning among O on Rh (with 0.44 of a layer, against the measured 0.5), and the mean absolute error was 0.18 eV (20% of the mean size) in rev-vdW-DF2, 0.33 (37%) in r²SCAN+rVV10, 0.18 (21%) in optB88-vdW and 0.27 (30%) in RPBE. These are too few for a pass.", "A lower arrangement may exist. A fragment that is no step's reactant has seldom had such a start.", "Of 161 random states and tops on covered faces, a search twice as long from another seed found one lower by over 0.1 eV for 29 (18%), by 1.12 eV at most, and only a higher one for 25. It found one for 1 of the 2 that had none.", "In 14 random cases with no spin in the narrower cells, VASP's r²SCAN+rVV10 gave the saddles' heights over their two ends within 0.008 eV of this program's on average (1.0% of their mean size), and 0.04 eV at worst."], "outcome": "On the lowest proposed path DFT couldn't converge this step's saddle, so the barrier is only an estimate, which may be too high or too low. The top is no stationary point: DFT relaxed it with its reacting coordinates held where PET-MAD's path was highest, and with springs on any other bond within the adsorbate that was about to part. Its distances from the slab were held too, as a first relaxation slid away from that point or was otherwise unsound. ", "top_above_the_reactants_eV": {"clean": {"rev-vdW-DF2": 0.43, "r²SCAN+rVV10": 0.59, "optB88-vdW": 0.4, "RPBE": 0.46}}, "top_above_the_free_molecule_eV": {"clean": {"rev-vdW-DF2": -1.28, "r²SCAN+rVV10": -1.35, "optB88-vdW": -1.44, "RPBE": 0.01}}, "in_rev-vdW-DF2": {"apart": {"Ni(CH2CHCH2)(Cp)*": "it lies clear of the slab"}, "at_the_top": {"bonds_to_the_slab_Å": {"Ni1–Si(s)": [2.67]}, "own_bonds_Å": {"Ni1–C2": 2.18, "Ni1–C5": 2.02, "C2–C5": 1.4, "Ni1–C7": 2.02, "C5–C7": 1.42, "C10–C12": 1.42, "C12–C14": 1.43, "C14–C16": 1.41, "C10–C18": 1.4, "C16–C18": 1.41}, "bader_charge_e": -0.06, "bader_charges_e": {"Ni1": 0.37, "C2": -0.12, "C5": -0.07, "C7": -0.12, "C10": -0.08, "C12": -0.13, "C14": -0.12, "C16": -0.07, "C18": -0.07}, "work_function_eV": {"the_layer_alone": 3.99, "with_it": 4.47}, "wavenumbers_cm-1": "99i 40 52 69 77 84 106 116 149 174 191 199 258 367 372 474 571 591 639 643 681 695 716 791 802 815 861 891 902 905 922 991 1005 1017 1032 1048 1126 1185 1239 1245 1291 1315 1374 1414 1434 1464 1491 3029 3083 3101 3105 3111 3128 3133 3154 3197 3246", "to_the_nearest_spectators_Å": ["H8–H(l) 1.73", "H8–H(l) 2.13", "H15–C(l) 2.19"]}}, "notes": ["Ni(CH2CHCH2)(Cp)* is bound differently on the clean face (Ni to 1 Si; C to 1 Si), so the two faces' values are of unlike states.", "On the clean face, the reactants are still whole on both sides of the saddle, so it only changes how they're bound.", "In RPBE the reactant lies above the free molecule at this structure, so barriers and rates from that state mean little there."], "doubts": ["Some of these results are doubtful; see the notes after them."], "notes_on_the_results": {"doubts": ["Ni(CH2CHCH2)(Cp)*, with the layer, moves an atom of the slab by about 1.09 Å, so it doesn't simply lie on the face as that was cut."]}, "run_times": ["a search for a fragment's layers with the learned potential PET-MAD (196 atoms): 9,263 s on 16 vCPUs (AMD EPYC).", "anneals by molecular dynamics, and relaxations with a learned potential, and not DFT (156 atoms): 119 s on one shared H100.", "relaxations with a learned potential, and not DFT (156 atoms): 1 s on one shared H100.", "rev-vdW-DF2 relaxation of a slab in our DFT code, 5 runs (156 atoms): 159 to 422 s each on 16 vCPUs (AMD EPYC, Intel Xeon).", "rev-vdW-DF2 single point on a slab in our DFT code, with a search for lower electronic states, 4 runs (156 to 175 atoms): 42 to 946 s each on 16 vCPUs (AMD EPYC, Intel Xeon).", "a search for a fragment's poses with the learned potential PET-MAD (127 atoms): 819 s on 16 vCPUs (AMD EPYC).", "a search for a step's saddles with the learned potential PET-MAD, 2 runs (127 to 175 atoms): 2,595 to 10,053 s each on 16 vCPUs (AMD EPYC, Intel Xeon).", "a search for a fragment's poses among spectators with the learned potential PET-MAD (175 atoms): 4,432 s on 16 vCPUs (Intel Xeon).", "rev-vdW-DF2 search for a saddle and its ends in our DFT code, with the learned potential PET-MAD choosing the steps (175 atoms): 4,600 s on 16 vCPUs (Intel Xeon).", "r²SCAN+rVV10 single point on a slab in our DFT code, with a search for lower electronic states, 2 runs (156 to 175 atoms): 265 to 789 s each on 16 vCPUs (AMD EPYC, Intel Xeon).", "optB88-vdW single point on a slab in our DFT code, with a search for lower electronic states, 2 runs (156 to 175 atoms): 112 to 137 s each on 16 vCPUs (Intel Xeon).", "RPBE single point on a slab in our DFT code, with a search for lower electronic states, 2 runs (156 to 175 atoms): 71 to 72 s each on 16 vCPUs (AMD EPYC).", "rev-vdW-DF2 relaxation of a held top in our DFT code, with the learned potential PET-MAD choosing the steps (175 atoms): 167 s on 16 vCPUs (Intel Xeon).", "rev-vdW-DF2 force constants of an adsorbate by finite differences in our DFT code, 4 runs (175 atoms): 848 to 1,093 s each on 16 vCPUs (Intel Xeon)."]}